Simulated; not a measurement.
{"formula": "MnPt", "space_group": "P4/mmm", "property": "core-level shift in X-ray photoemission", "of": {"line": "Pt 4f", "reference": "platinum, in space group 225"}, "method": {"name": "r²SCAN without spin–orbit coupling, with a core electron lifted to the Fermi level on one atom in a supercell of 32 atoms, and the valence electrons relaxed (ΔSCF). Our own script subtracts the reference crystal's result", "program": "VASP 6.6.1", "known_error": "Our only tests on magnets were ten lines of Fe, Co, Ni, NiO, Co₃Sn₂S₂, CuBi₂O₄ and VN (to which r²SCAN gives moments), of which divalent Cu's lay 1.5 eV below the measured one, and the others from 0.7 below to 0.4 above, while in ionic oxides without moments most lines were about 1 eV too high."}, "notes": ["A positive shift is a higher binding energy than the reference's. The initial-state part is from the level's depth in the ground state, and the screening part is positive where the hole is screened less well than in the reference. Satellites, vibrations and surfaces are left out.", "The level's depth is from the crystal's own cell, and the screening part from two runs of the supercell with the same settings, with the hole and without. There the hole's atom is a species of its own, and the others may have softer PAW files.", "The reference was calculated at its measured structure.", "The remaining notes are on the crystal's structure and ground state.", "r²SCAN can give a metal moments that are too large, or that the real one lacks, and can choose the wrong order.", "r²SCAN's large moments on Mn made several metals' volumes over 5% too large in our tests."], "values": {"binding_energy_from_the_fermi_level_eV": 72.15, "binding_energy_shift_eV": 1.08, "initial_state_part_eV": 0.4, "screening_part_eV": 0.68, "counted_from": "the Fermi level", "reference_counted_from": "the Fermi level"}, "structure": {"cell": {"a": 2.834, "c": 3.659}, "sites": [["Mn", "1a", 0, 0, 0], ["Pt", "1d", 0.5, 0.5, 0.5]], "relaxed_in": "r²SCAN", "starting_structure": "a measured one from the Crystallography Open Database"}, "ground_state": {"method": "r²SCAN", "program": "our DFT code", "energy_above_hull_meV_per_atom": 0, "magnetic_order": "antiferromagnetic"}, "notes_on_the_results": {"notes": ["The spins were started in the crystal's antiferromagnetic order. The reference, platinum, is calculated with no moments allowed, so any shift includes what the moments themselves do."]}, "run_times": {"this_property": ["VASP, r²SCAN ground state with its core levels, 2 runs: 17 s (1 atom, 24×24×24 k-mesh) and 2.5 min (4 atoms, 3,528 k-points, spin-polarised) on 16 vCPUs (AMD EPYC).", "VASP, r²SCAN ΔSCF core-level binding energy from a ground state and a core-hole run, 2 runs: 4.8 min (27 atoms, 4×4×4 k-mesh) and 7.2 min (32 atoms, 75 k-points, spin-polarised) on 16 vCPUs (AMD EPYC).", "Together these used 4.0 vCPU-hours.", "Its runs, timed or not, include those on its reference."]}}